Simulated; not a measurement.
{"title": "HF breaking the Ge–Ge back bond of (*Ge)₂GeF₂, with H₂O as the proton's relay, on Si₀.₅Ge₀.₅(100)-(2×1), with one H on each dimer atom (after 1 HF)", "sort": "cleavage of a back bond", "process": "chemical etching, by neutral molecules or atoms in a vacuum, with no ions, light or solvent", "equation": "(*Ge)₂GeF₂ + HF(g) + H₂O(g) → (*Ge)GeF₃ + *GeH + H₂O(g)", "notation": "A star marks an atom that is bound to the rest of the solid, a dot a dangling bond, and (g) one molecule or atom in the gas.", "surface": "Si₀.₅Ge₀.₅(100)-(2×1), with one H on each dimer atom. On the reacting Ge atom, F took the place of H. The surface had already been through (*Ge)₂(*SiH)GeF + HF(g) → (*Ge)₂GeF₂ + *SiH₂. Each earlier step gave the lowest such product that a search found, whatever its barrier.", "molecules": ["HF, hydrogen fluoride", "H₂O, water"], "series": [{"series": "A molecule breaks one of a surface atom's bonds (the etchant: HF; the surface: Si₀.₅Ge₀.₅(100)-(2×1), with one H on each dimer atom; the site: 1; the bond: to *Ge (a back bond); the atom's end groups: F₂; the atom's bonds to the solid: 2; the earlier steps: 1 × HF)", "what_changes": "the proton's relay", "here": "H₂O"}, {"series": "A molecule breaks one of a surface atom's bonds (the etchant: HF; the proton's relay: H₂O; the atom's end groups: F₂; the atom's bonds to the solid: 2; the earlier steps: 1 × HF; the kind of bond: one to the solid)", "what_changes": "the surface and its site, and where an atom has unlike bonds the one that breaks", "here": "Si₀.₅Ge₀.₅(100)-(2×1), with one H on each dimer atom; site 1; (*Ge)₂GeF₂; bond to *Ge (a back bond)"}, {"series": "A molecule breaks one of a surface atom's bonds (the etchant: HF; the proton's relay: H₂O; the surface: Si₀.₅Ge₀.₅(100)-(2×1), with one H on each dimer atom; the site: 1; the atom's end groups at first: F; the kind of bond: one to the solid; the earlier steps' gas: HF)", "what_changes": "the number of earlier steps on that atom, and where an atom has unlike bonds the one that breaks", "here": "1, (*Ge)₂GeF₂, bond to *Ge (a back bond)"}], "method": {"slab": "The slab was cut from the bulk crystal, with 7 atomic layers and an H-capped back. The lowest 2 layers and their H are held. For this record DFT relaxed all but the 32 held atoms of the slab's 82 (Ge₂₈Si₂₈H₂₄F₂), in a periodic cell of 11.07 by 11.07 Å at 90° (1.22 nm²) that is 27.5 Å high.", "dft": "Plane-wave PAW DFT, with a cutoff of 570 eV (around which the plane waves fade out), a 2×2 mesh of k-points shifted from Γ by 0.5 and 0.5 of a step, Gaussian smearing of 0.01 eV and a dipole correction. Each gas is one molecule in a box, at the same cutoff. Structures were converged on r²SCAN+rVV10's own forces, to 0.03 eV/Å unless a doubt says otherwise, by our optimiser, in which a learned potential only chooses the next point. Each energy is then a single point with a search for lower electronic states, magnetic ones included. The values in HSE06-D3(BJ), rev-vdW-DF2, RPBE and ωB97M-V are such single points on r²SCAN+rVV10's structures, and not those methods' own minima or saddles. RPBE has no dispersion term, so can put a state that dispersion binds, as it does a large adsorbed molecule, far too high.", "search": "Paths were searched with the potential PET-MAD (PET-MAD-S 1.6, learned from r²SCAN without spin), with D3(BJ) added. From 2 choices of reacting atoms it relaxed 155 poses with the bonds half made, tried to climb from 5 of them to saddles, and drove the bonds from 16 other starts, and found 18 paths, repeats included. 7 of the lowest paths were then tried in DFT. The record gives one that runs downhill from the gas if there is one, and otherwise the lowest, preferring those without side reactions. Each saddle has a negative curvature in DFT, and was followed down on both sides. A lower path, or another reaction altogether, may exist. Any barrier between the gas and the path's start wasn't searched for in DFT. Beside those counts, a second search from 26 new starts, with another learned potential, offered DFT no further path. The lowest product was also sought by a second search, from new starts.", "zero_point_terms": "They are harmonic, from the vibrations of 14 atoms at and around the reacting bonds, with all the others held.", "warnings": "The optimiser's points go through the program's interface for dynamics, which can warn of a trajectory's energy whenever the search jumps to an unrelated structure. A real change of electronic state at a given structure shows against its single point, and is then listed as a doubt."}, "known_errors": ["Where 17 saddles from the same search were set against experiments, mostly for small molecules on silicon and metals, r²SCAN+rVV10's energy from the gas was off by 0.38 eV on average (70% of their mean size), and too low in 16. Against seven measured activation energies of eliminations from silanes, halodisilanes and germanes in the gas, r²SCAN+rVV10 with zero-point terms was off by 0.18 eV on average (8%), and missed our mark on the changes between like reactions (0.28 eV off, or about 100% of their mean size). On those molecules ωB97M-V (7%) and CCSD(T) (5%) met our marks. The highest step of one atom's removal didn't predict the measured activation energies of eight whole etches of Si and SiO₂, and missed our mark. Three of those, all by halogens or their atoms, had a stage for which no path to a stable product was found, and the other five were off by 0.8 eV on average (about 80%).", "In a random 44 steps with a whole barrier, a harder search from another seed moved that by a mean 0.04 eV (3%), and lowered no highest saddle by over 0.05 eV, but in two it found only a barrier 0.3 or 0.5 eV (5 or 48%) higher. Of eight with a partial or stray path, it lowered one by 1.05 eV (75% of those barriers' mean). Of 11 with no barrier, it gave a saddle in one. ", "Energies are electronic ones, extrapolated to no smearing, with no zero-point, thermal or entropy terms and no spin–orbit coupling. They hold for this slab and coverage, and the slab's size wasn't varied for this case.", "A surface that earlier steps prepared may not be in its lowest form. "], "doubts": ["The alloy is one random arrangement, with each layer half Ge and every dimer Si–Ge, whereas Ge gathers at a real face."], "reacting_bonds": {"mechanism_searched": "The reacting Ge atom gains F, and the Ge atom from which it parts gains H. The proton goes by way of H₂O, which takes it and gives up one of its own.", "site_and_mechanism": "by a relay", "bonds_to_form": ["Ge52–F83", "O85–H84", "Ge44–H86"], "bonds_to_break": ["F83–H84", "O85–H86", "Ge52–Ge44"]}, "outcome": "One saddle was found on the path.", "values": [{"quantity": "barrier", "definition": "The energy of the saddle less that of the adsorbed complex. The path itself starts 0.07 eV above the latter, and no barrier between those two was calculated.", "eV": {"r²SCAN+rVV10": 1.71, "HSE06-D3(BJ)": 1.85, "rev-vdW-DF2": 1.65, "RPBE": 1.64, "ωB97M-V": 1.95}, "agreement": "The slab's 4 methods with dispersion span 0.30 eV, or 18% of r²SCAN+rVV10's value.", "zero_point_term_to_add_eV": {"r²SCAN+rVV10": -0.1}}, {"quantity": "saddle's energy from the gas", "definition": "The energy of the saddle less that of the reactants apart. It's negative where the saddle lies below the gas's level.", "eV": {"r²SCAN+rVV10": 0.64, "HSE06-D3(BJ)": 0.96, "rev-vdW-DF2": 0.72, "RPBE": 1.48, "ωB97M-V": 0.97}, "agreement": "The slab's 4 methods with dispersion agree on the sign, and span 0.33 eV, or 52% of r²SCAN+rVV10's value. RPBE, without dispersion, has the same sign as r²SCAN+rVV10.", "zero_point_term_to_add_eV": {"r²SCAN+rVV10": 0.08}}, {"quantity": "reverse barrier", "definition": "The energy of the saddle less that of the path's end.", "eV": {"r²SCAN+rVV10": 1.16, "HSE06-D3(BJ)": 1.21, "rev-vdW-DF2": 1.05, "RPBE": 1.18, "ωB97M-V": 1.46}, "agreement": "The slab's 4 methods with dispersion span 0.41 eV, or 35% of r²SCAN+rVV10's value.", "zero_point_term_to_add_eV": {"r²SCAN+rVV10": 0.0}}, {"quantity": "adsorption energy", "definition": "The energy of the adsorbed complex less that of the reactants apart. It's negative where the gas binds, before it reacts. Only places near the reacting sites were searched.", "eV": {"r²SCAN+rVV10": -1.06, "HSE06-D3(BJ)": -0.89, "rev-vdW-DF2": -0.92, "RPBE": -0.16, "ωB97M-V": -0.98}, "agreement": "The slab's 4 methods with dispersion agree on the sign, and span 0.17 eV, or 16% of r²SCAN+rVV10's value. RPBE, without dispersion, has the same sign as r²SCAN+rVV10.", "zero_point_term_to_add_eV": {"r²SCAN+rVV10": 0.18}}, {"quantity": "reaction energy", "definition": "The energy of the products apart less that of the reactants apart. It's negative where the step releases energy. The surface after was relaxed from this path's end, and may not be in its lowest form.", "eV": {"r²SCAN+rVV10": -0.13, "HSE06-D3(BJ)": 0.09, "rev-vdW-DF2": 0.02, "RPBE": 0.33, "ωB97M-V": -0.11}, "agreement": "The slab's 4 methods with dispersion disagree on the sign, and span 0.22 eV, or 169% of r²SCAN+rVV10's value. RPBE, without dispersion, has the opposite sign to r²SCAN+rVV10.", "zero_point_term_to_add_eV": {"r²SCAN+rVV10": 0.01}}, {"quantity": "reaction energy before anything leaves", "definition": "The energy of the path's end less that of the reactants apart.", "eV": {"r²SCAN+rVV10": -0.52, "HSE06-D3(BJ)": -0.25, "rev-vdW-DF2": -0.33, "RPBE": 0.29, "ωB97M-V": -0.49}, "agreement": "The slab's 4 methods with dispersion agree on the sign, and span 0.27 eV, or 52% of r²SCAN+rVV10's value. RPBE, without dispersion, has the opposite sign to r²SCAN+rVV10.", "zero_point_term_to_add_eV": {"r²SCAN+rVV10": 0.08}}, {"quantity": "desorption energy of what leaves", "definition": "The energy of the products apart less that of the path's end. It includes the surface's relaxation afterwards, and no barrier to it was searched for.", "eV": {"r²SCAN+rVV10": 0.39, "HSE06-D3(BJ)": 0.34, "rev-vdW-DF2": 0.35, "RPBE": 0.04, "ωB97M-V": 0.38}, "agreement": "The slab's 4 methods with dispersion agree on the sign, and span 0.05 eV, or 13% of r²SCAN+rVV10's value. RPBE, without dispersion, has the same sign as r²SCAN+rVV10.", "zero_point_term_to_add_eV": {"r²SCAN+rVV10": -0.08}}], "rate_constants": {"about": "log₁₀ of rates in s⁻¹ over one saddle at one site, by harmonic transition-state theory. Each takes its method's energies, and r²SCAN+rVV10's quantum vibrations of the atoms that the zero-point terms cover, with those under 50 cm⁻¹ raised to that. The spread is that of the methods with dispersion. It isn't the whole error, since tunnelling, other paths, anharmonic motion and the other atoms' entropy are left out. None is given where a barrier is too low for the theory, or from a molecule that the method binds by under 3kT. They haven't been checked against measurements, and aren't rates of growth or etching.", "tables": [{"of": "From the adsorbed complex over the saddle. The molecule can desorb instead, so this doesn't rank gases by how readily they react.", "rates": [{"celsius": 25, "log10_per_second": {"r²SCAN+rVV10": -15.0, "HSE06-D3(BJ)": -17.4, "rev-vdW-DF2": -14.0, "RPBE": null, "ωB97M-V": -19.1}, "spread_in_decades": 5.1}, {"celsius": 250, "log10_per_second": {"r²SCAN+rVV10": -3.4, "HSE06-D3(BJ)": -4.8, "rev-vdW-DF2": -2.8, "RPBE": null, "ωB97M-V": -5.7}, "spread_in_decades": 2.9}, {"celsius": 600, "log10_per_second": {"r²SCAN+rVV10": 2.8, "HSE06-D3(BJ)": 2.0, "rev-vdW-DF2": 3.1, "RPBE": null, "ωB97M-V": 1.4}, "spread_in_decades": 1.7}]}, {"of": "Backwards from the path's end over the saddle. The molecule can desorb instead, so this doesn't rank gases by how readily they react.", "rates": [{"celsius": 25, "log10_per_second": {"r²SCAN+rVV10": -7.8, "HSE06-D3(BJ)": -8.6, "rev-vdW-DF2": -5.9, "RPBE": null, "ωB97M-V": -12.7}, "spread_in_decades": 6.8}, {"celsius": 250, "log10_per_second": {"r²SCAN+rVV10": 0.5, "HSE06-D3(BJ)": 0.0, "rev-vdW-DF2": 1.6, "RPBE": null, "ωB97M-V": -2.4}, "spread_in_decades": 4.0}, {"celsius": 600, "log10_per_second": {"r²SCAN+rVV10": 4.8, "HSE06-D3(BJ)": 4.5, "rev-vdW-DF2": 5.4, "RPBE": null, "ωB97M-V": 3.1}, "spread_in_decades": 2.3}]}]}, "notes": ["A separate search over sites and conformers found no product of this equation alone that lies more than 0.05 eV below this path's.", "HSE06-D3(BJ)'s values are less sure, since the program warned of the saddle (dispersion reference change)."], "states": {"about": "All of these are r²SCAN+rVV10's, unless a key names another method. An atom's number is its place in the cell, and a bonded neighbour is any atom within about 1.3 times the sum of the covalent radii, which at a saddle can be a mere contact. Energies count from the surface before the step, with any arriving gas far away. An imaginary wavenumber is from DFT's curvature along a direction that the optimiser's model gave, so its size is a lower limit. Stiff vibrations are the harmonic ones above 1300 cm⁻¹, of the atoms around the reacting bonds alone. Bader's charges are left out where their basins were doubtful, and on a slab with covalent bonds between like atoms, where their signs can mislead. Löwdin's are on another scale, and are too positive by the electrons that their orbitals miss, as their mean shows. A slab's gap and edges are those of the whole thin slab at its k-points, surface states and underside included, so they aren't the material's own. Those points omit Γ, so they can overstate even the slab's gap, and serve only to compare states. Where a molecule has no bound empty level, its LUMO is a state of its box. The dipole is the whole cell's, and is positive where its positive end is on top.", "in_order": [{"state": "the surface before the step", "is": "a minimum", "lengths_Å": {"Ge52–Ge44": 2.43}, "stiff_vibrations_per_cm": [2176], "bonded_neighbours_Å": {"Ge44": "Si51 2.38, Ge52 2.43, Ge36 2.43, Ge39 2.46", "Ge52": "F81 1.74, F80 1.76, Ge44 2.43, Ge45 2.43"}, "loewdin_charges_e": {"Ge44": -0.07, "Ge52": 1.05, "mean of all atoms": 0.03}, "gap_eV": {"r²SCAN+rVV10": 1.71, "HSE06-D3(BJ)": 2.11}, "band_edges_from_the_vacuum_eV": {"r²SCAN+rVV10": {"highest_filled": -5.42, "lowest_empty": -3.71}, "HSE06-D3(BJ)": {"highest_filled": -5.65, "lowest_empty": -3.54}}, "dipole_e_Å": -0.25}, {"state": "the first arriving gas", "is": "a molecule of HF", "lengths_Å": {"F83–H84": 0.92}, "stiff_vibrations_per_cm": [4095], "bonded_neighbours_Å": {"F83": "H84 0.92", "H84": "F83 0.92"}, "loewdin_charges_e": {"F83": -0.46, "H84": 0.53, "mean of all atoms": 0.04}, "homo_lumo_gap_eV": {"r²SCAN+rVV10": 9.73, "HSE06-D3(BJ)": 10.74}}, {"state": "the second arriving gas", "is": "a molecule of H₂O", "lengths_Å": {"O85–H86": 0.96}, "stiff_vibrations_per_cm": [1643, 3811, 3912], "bonded_neighbours_Å": {"O85": "H86 0.96, H87 0.96", "H86": "O85 0.96"}, "loewdin_charges_e": {"O85": -0.73, "H86": 0.43, "mean of all atoms": 0.04}, "homo_lumo_gap_eV": {"r²SCAN+rVV10": 7.22, "HSE06-D3(BJ)": 7.97}}, {"state": "the adsorbed complex", "is": "a minimum off the path, the lowest that was found with the gas whole, which may lie at another site", "energy_eV": -1.06, "lengths_Å": {"O85–H84": 1.48, "F83–H84": 0.99, "O85–H86": 0.97, "H86–F80": 1.8, "F83–Si53": 2.8}, "stiff_vibrations_per_cm": [1664, 2169, 2762, 3606, 3794], "bonded_neighbours_Å": {"Si53": "H76 1.49, Ge46 2.38, Ge45 2.39, Ge50 2.43", "F80": "Ge52 1.80", "F83": "H84 0.99", "H84": "F83 0.99", "O85": "H87 0.97, H86 0.97", "H86": "O85 0.97"}, "loewdin_charges_e": {"Si53": 0.28, "F80": -0.49, "F83": -0.49, "H84": 0.44, "O85": -0.65, "H86": 0.42, "mean of all atoms": 0.03}, "gap_eV": {"r²SCAN+rVV10": 1.71, "HSE06-D3(BJ)": 2.11}, "dipole_e_Å": -0.11}, {"state": "the path's start", "is": "a minimum", "energy_eV": -1.0, "lengths_Å": {"Ge52–F83": 3.45, "O85–H84": 1.52, "Ge44–H86": 4.82, "F83–H84": 0.97, "O85–H86": 0.96, "Ge52–Ge44": 2.43}}, {"state": "the saddle", "is": "a saddle", "energy_eV": 0.64, "lengths_Å": {"Ge52–F83": 1.76, "O85–H84": 0.97, "Ge44–H86": 1.96, "F83–H84": 2.6, "O85–H86": 1.15, "Ge52–Ge44": 3.25}, "angles_deg": {"H84–F83–Ge52": 105, "Ge44–Ge52–F83": 69, "F83–H84–O85": 95, "H86–O85–H84": 103, "O85–H86–Ge44": 169, "Ge52–Ge44–H86": 58}, "imaginary_wavenumber_per_cm": 254, "stiff_vibrations_per_cm": [1485, 1618, 2094, 2979, 3724], "bonded_neighbours_Å": {"Ge44": "H86 1.96, Si51 2.41, Ge36 2.44, Ge39 2.49", "Ge52": "F80 1.75, F83 1.76, F81 1.81, Ge45 2.46", "F83": "Ge52 1.76", "H84": "O85 0.97", "O85": "H84 0.97, H87 1.01, H86 1.15", "H86": "O85 1.15, Ge44 1.96"}, "loewdin_charges_e": {"Ge44": -0.24, "Ge52": 1.3, "F83": -0.49, "H84": 0.46, "O85": -0.52, "H86": 0.27, "mean of all atoms": 0.03}, "gap_eV": {"r²SCAN+rVV10": 1.43, "HSE06-D3(BJ)": 1.83}, "dipole_e_Å": 0.11}, {"state": "the path's end", "is": "a minimum", "energy_eV": -0.52, "lengths_Å": {"Ge52–F83": 1.75, "O85–H84": 0.96, "Ge44–H86": 1.54, "F83–H84": 4.4, "O85–H86": 3.14, "Ge52–Ge44": 3.58}, "stiff_vibrations_per_cm": [1647, 1994, 2181, 3706, 3861], "bonded_neighbours_Å": {"Ge44": "H86 1.54, Si51 2.37, Ge36 2.41, Ge39 2.45", "Ge52": "F80 1.74, F83 1.75, F81 1.75, Ge45 2.45", "F83": "Ge52 1.75", "H84": "O85 0.96", "O85": "H84 0.96, H87 0.97", "H86": "Ge44 1.54"}, "loewdin_charges_e": {"Ge44": 0.1, "Ge52": 1.4, "F83": -0.48, "H84": 0.42, "O85": -0.72, "H86": -0.08, "mean of all atoms": 0.03}, "gap_eV": {"r²SCAN+rVV10": 1.8, "HSE06-D3(BJ)": 2.21}, "dipole_e_Å": -0.17}, {"state": "the surface after the step", "is": "a minimum", "lengths_Å": {"Ge52–F83": 1.75, "Ge44–H86": 1.54, "Ge52–Ge44": 3.6}, "stiff_vibrations_per_cm": [2010, 2177], "bonded_neighbours_Å": {"Ge44": "H86 1.54, Si51 2.37, Ge36 2.41, Ge39 2.45", "Ge52": "F81 1.73, F80 1.74, F83 1.75, Ge45 2.44", "F83": "Ge52 1.75", "H86": "Ge44 1.54"}, "loewdin_charges_e": {"Ge44": 0.1, "Ge52": 1.43, "F83": -0.48, "H86": -0.07, "mean of all atoms": 0.03}, "gap_eV": {"r²SCAN+rVV10": 1.81, "HSE06-D3(BJ)": 2.22}, "band_edges_from_the_vacuum_eV": {"r²SCAN+rVV10": {"highest_filled": -5.65, "lowest_empty": -3.84}, "HSE06-D3(BJ)": {"highest_filled": -5.89, "lowest_empty": -3.67}}, "dipole_e_Å": -0.38}, {"state": "the leaving gas", "is": "a molecule of H₂O", "lengths_Å": {"O85–H84": 0.96}, "stiff_vibrations_per_cm": [1642, 3811, 3913], "bonded_neighbours_Å": {"H84": "O85 0.96", "O85": "H84 0.96, H87 0.96"}, "loewdin_charges_e": {"H84": 0.43, "O85": -0.73, "mean of all atoms": 0.04}, "homo_lumo_gap_eV": {"r²SCAN+rVV10": 7.22, "HSE06-D3(BJ)": 7.97}}]}, "structures": {"about": "Positions in Å of the reacting groups and the atoms that hold them, with the vacuum along +z. The minima and saddles are r²SCAN+rVV10's. The slab is periodic in its plane, so two bonded atoms may be printed a cell apart.", "the path's start": "Ge36 5.57 2.82 12.42; Ge39 8.34 -0.06 12.63; Ge44 6.79 1.33 13.93; Ge45 9.73 4.29 13.79; Si51 4.94 0.46 15.15; Ge52 8.43 2.70 15.08; F80 9.70 1.62 15.67; F81 7.96 3.25 16.71; F83 7.85 -0.51 16.20; H84 7.97 0.04 17.00; O85 8.06 0.96 18.20; H86 7.25 0.94 18.72; H87 8.11 1.87 17.83", "the saddle": "Ge36 5.57 2.79 12.46; Ge39 8.30 0.05 12.70; Ge44 6.90 1.57 14.09; Ge45 9.82 4.30 13.74; Si51 4.99 0.43 15.00; Ge52 9.43 2.84 15.68; F80 11.06 2.86 16.33; F81 8.63 3.70 17.06; F83 9.07 1.22 16.26; H84 6.77 1.46 17.46; O85 6.57 2.33 17.08; H86 6.76 2.17 15.95; H87 7.35 2.94 17.30", "the path's end": "Ge36 5.50 2.80 12.38; Ge39 8.35 0.00 12.64; Ge44 6.75 1.39 13.88; Ge45 9.81 4.30 13.82; Si51 4.97 0.46 15.13; Ge52 9.41 2.87 15.77; F80 10.98 2.88 16.53; F81 8.40 3.36 17.10; F83 9.17 1.14 15.79; H84 5.49 2.06 18.02; O85 5.64 2.67 17.30; H86 7.43 2.49 14.72; H87 6.58 2.88 17.35"}, "run_times": ["r²SCAN+rVV10 relaxation, with the learned potential PET-MAD choosing the steps, 16 runs (80 to 87 atoms): 63 to 223 s each on 16 vCPUs (AMD EPYC, Intel Xeon).", "r²SCAN+rVV10 single point, with a search for lower electronic states, 19 runs (80 to 87 atoms): 84 to 258 s each on 16 vCPUs (AMD EPYC, Intel Xeon).", "search for the lowest product with the learned potential PET-MAD and D3(BJ), 3 runs (82 to 87 atoms): 125 to 320 s each on 16 vCPUs (AMD EPYC, Intel Xeon).", "r²SCAN+rVV10 relaxation of a molecule in the DFT code, with the learned potential PET-MAD choosing the steps, 3 runs (2 to 3 atoms): 11 to 25 s each on 8 vCPUs (AMD EPYC).", "r²SCAN+rVV10 single point of a molecule in the DFT code, with a search for lower electronic states, 3 runs (2 to 3 atoms): 12 to 28 s each on 8 vCPUs (AMD EPYC).", "relaxations with the learned potential PET-MAD and D3(BJ) (82 atoms): 102 s on 8 vCPUs (Intel Xeon).", "search for the step's paths with the learned potential PET-MAD and D3(BJ) (87 atoms): 3,289 s on 16 vCPUs (AMD EPYC).", "starts for a second search with the learned potential PET-MAD and D3(BJ) (87 atoms): 211 s on 8 vCPUs (AMD EPYC).", "searches for saddles and their ends with a learned potential, and not DFT (87 atoms): 79 s on one shared H100.", "r²SCAN+rVV10 search for saddles and their ends in the DFT code, with the learned potential PET-MAD choosing the steps (87 atoms): 2,464 s on 16 vCPUs (Intel Xeon).", "first guesses at the step's saddles with the learned potential PET-MAD and D3(BJ) (84 atoms): 298 s on 16 vCPUs (AMD EPYC).", "relaxations with a learned potential, and not DFT (84 atoms): 46 s on one shared H100.", "checks of the proposed structures with the learned potential PET-MAD and D3(BJ) (84 atoms): 17 s on 8 vCPUs (AMD EPYC).", "rev-vdW-DF2 single point of a molecule in the DFT code, with a search for lower electronic states, 3 runs (2 to 3 atoms): 9 to 25 s each on 8 vCPUs (AMD EPYC).", "RPBE single point of a molecule in the DFT code, with a search for lower electronic states, 3 runs (2 to 3 atoms): 6 to 14 s each on 8 vCPUs (AMD EPYC).", "HSE06-D3(BJ) single point of a molecule in the DFT code, with a search for lower electronic states, 3 runs (2 to 3 atoms): 12 to 18 s each on 8 vCPUs (AMD EPYC).", "ωB97M-V single point of a molecule in the DFT code, with a search for lower electronic states, 3 runs (2 to 3 atoms): 30 to 58 s each on 8 vCPUs (AMD EPYC).", "rev-vdW-DF2 single point, with a search for lower electronic states (82 atoms): 77 s on 16 vCPUs (AMD EPYC).", "RPBE single point, with a search for lower electronic states (82 atoms): 66 s on 16 vCPUs (AMD EPYC).", "HSE06-D3(BJ) single point, with a search for lower electronic states (82 atoms): 24 s on one H200.", "ωB97M-V single point, with a search for lower electronic states (82 atoms): 53 s on one H200.", "rev-vdW-DF2 single points on 4 structures in the DFT code, with a search for lower electronic states (87 atoms): 354 s on 16 vCPUs (AMD EPYC).", "RPBE single points on 4 structures in the DFT code, with a search for lower electronic states (87 atoms): 319 s on 16 vCPUs (Intel Xeon).", "HSE06-D3(BJ) single points on 4 structures in the DFT code, with a search for lower electronic states (87 atoms): 73 s on one H200.", "ωB97M-V single points on 4 structures in the DFT code, with a search for lower electronic states (87 atoms): 241 s on one H200.", "r²SCAN+rVV10 force constants by finite differences in the DFT code, 5 runs (82 to 87 atoms): 779 to 1,781 s each on 16 vCPUs (AMD EPYC, Intel Xeon).", "r²SCAN+rVV10 force constants by finite differences in the DFT code, 3 runs (2 to 3 atoms): 25 to 70 s each on 8 vCPUs (AMD EPYC)."]}